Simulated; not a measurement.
{"formula": "Sc2CrAl3", "space_group": "R-3m", "property": "relaxed structure and formation energy", "method": {"name": "r²SCAN", "program": "dft", "known_error": "On magnetic metals in our tests, it missed measured formation enthalpies by 0.08 eV per atom and volumes by 2% on average. Its competing phases and elements may have used any of our builds. Put on one zero, their energies agreed within 0.13 meV per atom in nine of ten, but about one magnetic run in fifty ended in another state."}, "notes": ["A learned potential took the relaxation's first steps, and DFT finished it. No distortion of lower symmetry was looked for, except any that an order of spins or orbitals brings, so the crystal may be unstable against one.", "The hull is built from a list of measured and predicted phases of these elements, in the same method. Most of those were relaxed by a learned potential and then loosely by DFT, which in a few left the potential's cell as it was.", "In our tests the cohesive energies of 22 transition metals missed by 0.4 eV per atom on average, and a compound carries its elements' errors in proportion.", "The states at the Fermi level are averaged over about 0.1 eV.", "Our list of phases has no other structure of this formula, so none was compared.", "r²SCAN puts the magnetic metals Cr, Fe and Co too low in energy beside many of their compounds, so one that has been made can seem unstable, most of all where that element is among its competing phases. In our tests, the formation energies of CoSb, Co₂P, Zr₂Co, HfCo₂, FeGe, FeSi and Cr₃Si lay about 0.1 to 0.2 eV per atom above measured ones, but those of Pt's alloys with Cr or Fe (CrPt₃, FePt, FePt₃ and Fe₃Pt) lay about as far below.", "r²SCAN can give a metal moments that are too large, or that the real one lacks, and can choose the wrong order."], "values": {"formation_energy_eV_per_atom": -0.461, "energy_above_hull_meV_per_atom": 0, "cohesive_energy_eV_per_atom": 4.18, "band_gap_eV": 0.0, "states_at_fermi_level_per_eV_per_atom": 0.66, "unenhanced_sommerfeld_coefficient_mJ_per_K2_per_mol_of_atoms": 1.55, "density_g_per_cm3": 3.44, "volume_Å3_per_atom": 17.95, "magnetic_order": "antiferromagnetic", "kind_of_order_is_decided_in_this_method": true, "net_moment_μB_per_formula_unit": 0.0, "dimensions_of_bonding": 3, "is_polar": false, "nearest_neighbours_Å": {"Cr–Al": 2.64, "Sc–Al": 3.08}, "neighbours": {"Sc": "9 Al (3 at 3.08 and 6 at 3.14 Å), 3 Cr at 3.16 Å and 4 Sc (1 at 3.23 and 3 at 3.28 Å)", "Cr": "6 Al at 2.64 Å and 6 Sc at 3.16 Å [icosahedron]", "Al": "2 Cr at 2.64 Å, 4 Al at 2.70 Å and 6 Sc (2 at 3.08 and 4 at 3.14 Å) [icosahedron]"}, "lowest_mixture_of_other_formulas": [{"formula": "ScAl2", "space_group": "Fd-3m", "share_of_atoms": 0.5, "formation_energy_eV_per_atom": -0.53, "structure_is_from": "the Materials Project"}, {"formula": "ScAl", "space_group": "Pbam", "share_of_atoms": 0.333, "formation_energy_eV_per_atom": -0.479, "structure_is_from": "OQMD"}, {"formula": "Cr", "share_of_atoms": 0.167}], "energy_above_that_mixture_meV_per_atom": -36}, "structure": {"cell": {"a": 5.397, "c": 12.809}, "sites": [["Sc", "6c", 0, 0, 0.374], ["Cr", "3a", 0, 0, 0], ["Al", "9d", 0.5, 0, 0.5]], "relaxed_in": "r²SCAN", "before_relaxation": {"source": "a calculated one from the Alexandria database", "space_group": "R-3m", "cell": {"a": 5.356, "c": 12.837}, "sites": [["Sc", "6c", 0, 0, 0.3723], ["Cr", "3a", 0, 0, 0], ["Al", "9d", 0.5, 0, 0.5]]}}, "notes_on_the_results": {"notes": ["The formation energy is relative to hcp Sc (ferromagnetic in r²SCAN, unlike the real metal; the moments lower that metal by about 40 meV per Sc atom), antiferromagnetic bcc Cr and fcc Al."]}, "run_times": {"relaxation_and_ground_state": ["The learned potential PET-OMat, first guess at the structure, which DFT may not use (6 atoms): 10 s on 4 vCPUs (Intel Xeon).", "r²SCAN single point, 6 runs (spin-polarised): from 7 s (6 atoms, 108 k-points) to 23 s (6 atoms, 1,024 k-points) on 4 vCPUs (Intel Xeon), summing to 83 s.", "r²SCAN single point, 3 runs (12 atoms, spin-polarised): from 11 s (500 k-points) to 13 s (256 k-points, light settings) on 16 vCPUs, summing to 36 s.", "r²SCAN relaxation, 3 runs (spin-polarised, 5 steps): from 5 s (6 atoms, 7×7×7 k-mesh) to 13 s (12 atoms, 200 k-points) on 16 vCPUs (AMD EPYC), summing to 26 s.", "r²SCAN single point with band energies (12 atoms, 500 k-points, bands at 150 k-points, spin-polarised): 12 s on 16 vCPUs (AMD EPYC).", "Together these used 26 vCPU-minutes."]}}